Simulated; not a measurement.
{"material": "amorphous Hf₄₀Ta₂₃Te₃₇ oxide", "family": "optical oxide films and glasses", "design": {"base": "Hf", "second": "Ta", "second_percent": 23, "third": "Te", "third_percent": 37, "fourth": null, "fourth_percent": 0}, "nominal_atomic_percent": {"Hf": 12.84, "O": 67.9, "Ta": 7.38, "Te": 11.88}, "method": "One cell of this glass, which learned potentials quenched from the melt and DFT then relaxed. One cell's values scatter about the glass's. Springs kept the hot anions from pairing. So fast a quench leaves more disorder than a real glass has, and the composition may really crystallise or unmix. VASP then calculated the cells in r²SCAN+rVV10 at one k-point, without spin. A cell counts as relaxed if no force is over 0.15 eV/Å. A learned potential proposes how the ions follow a strain or a field, and directions in which it slides are pinned. That can leave one cell's modulus a fifth too high. The moduli are Voigt's averages, an upper bound. Neighbours are counted within 1.32 times the cation's usual distance to its three nearest anions, and their means are over the cations. The mean bond length averages each kind of bond's median. The formation energy is from the elements' crystals and molecules, whose runs had their own cutoff and k-meshes, with no correction. The electrons' responses are plain r²SCAN's. The spectrum is of independent electrons on a finer mesh, with the empty bands raised by HSE06's shift. Tauc's line is fitted where α is 30,000 to 200,000 per cm, and no gap is given where it ends well below the cells' lowest transitions. The index is at 633 nm, from ε∞ in a finite field, with that spectrum's dispersion.", "check_against_measurements": {"summary": "Against measurements on dense films and bulk glasses of oxides and oxynitrides, this method's mean error, and its root-mean-square error in a change, were: density 1% low and 5% (45 cases); Young's modulus 18% low and 21% (29 cases); index 1% high and 3% (34 cases); dielectric constant κ 3% low and 37% (76 cases); Tauc gap 13% low and 23% (31 cases, and 1 with no value). Over amorphous materials of all sorts, they were 1% high and 2% for 50 bond lengths, and 1% high and 13% for 53 coordination numbers. No formation energy or thermal conductivity was compared.", "properties": {"density": {"bar": "met", "least_change_taken_as_resolved": "12%"}, "Young's modulus": {"bar": "missed, with an error in a change of 21% (23% among films), against a bar of 11% and 64% for predicting no change", "least_change_taken_as_resolved": "26%"}, "refractive index": {"bar": "missed, with an error in a change of 4.1% among films, against a bar of 3.5% and 19% for predicting no change", "least_change_taken_as_resolved": "7%"}, "dielectric constant κ": {"bar": "missed, with an error in a change of 37% (45% among films), against a bar of 15% and 90% for predicting no change", "least_change_taken_as_resolved": "57%"}, "Tauc gap": {"bar": "missed, with an error in a change of 23%, against a bar of 9% and 39% for predicting no change", "least_change_taken_as_resolved": "26%"}, "mean bond length": {"bar": "missed, with an error in a change of 2.7% among films, against a bar of 2% and 22% for predicting no change", "least_change_taken_as_resolved": "4%"}, "mean coordination number": {"bar": "missed, with an error in a change of 13% (15% among films), against a bar of 10% and 69% for predicting no change", "least_change_taken_as_resolved": "17%"}}}, "atoms_in_the_cell": {"Hf": 13, "O": 70, "Ta": 8, "Te": 12}, "density_g_per_cm3": 7.488, "youngs_modulus_gpa": 101.401, "mean_coordination": 5.333, "mean_bond_length_angstrom": 2.031, "formation_energy_ev_per_atom": -2.623, "bulk_modulus_gpa": 82.543, "shear_modulus_gpa": 39.143, "failures": [], "structure_from_the_learned_potential": {"cubic_cell_side_angstrom": 11.238, "positions_angstrom": {"Hf": [[2.058, 4.994, 5.004], [1.335, 6.741, 2.081], [5.129, 9.873, 5.61], [0.339, 0.005, 4.728], [7.941, 10.082, 3.846], [5.467, 8.881, 1.015], [7.752, 7.859, 6.343], [9.453, 6.355, 0.49], [9.714, 5.987, 3.67], [3.187, 6.663, 10.11], [2.822, 0.387, 10.752], [4.049, 3.537, 10.358], [6.482, 1.717, 5.829]], "O": [[4.088, 5.493, 5.435], [1.324, 7.204, 9.544], [6.989, 9.612, 11.069], [8.328, 5.737, 2.137], [4.635, 0.839, 6.245], [8.523, 9.777, 6.284], [9.683, 8.386, 10.962], [3.884, 8.196, 5.243], [4.777, 8.176, 10.304], [0.833, 9.051, 7.698], [1.464, 8.643, 2.65], [8.452, 9.085, 2.117], [4.069, 10.424, 0.883], [6.163, 3.656, 5.988], [1.906, 0.899, 5.825], [9.055, 7.184, 5.022], [10.058, 10.354, 3.611], [0.484, 5.657, 3.7], [2.348, 1.766, 0.954], [4.299, 5.222, 9.358], [1.654, 10.41, 0.775], [6.626, 11.077, 5.023], [9.313, 4.447, 7.11], [0.271, 5.979, 0.473], [2.811, 7.007, 0.762], [10.399, 7.232, 2.172], [2.719, 2.167, 9.248], [7.704, 6.817, 10.744], [6.958, 0.748, 7.707], [9.494, 4.292, 0.296], [2.901, 6.222, 3.409], [8.455, 1.575, 5.877], [5.614, 4.917, 3.306], [8.996, 7.143, 7.86], [5.706, 1.875, 3.806], [5.165, 4.341, 0.564], [3.881, 10.714, 4.104], [6.441, 6.346, 6.508], [4.671, 11.048, 9.234], [9.966, 11.121, 0.581], [6.618, 8.622, 4.729], [1.66, 6.719, 6.04], [5.488, 2.785, 8.89], [6.228, 10.299, 2.489], [1.804, 0.345, 3.123], [5.975, 9.034, 7.441], [9.199, 10.548, 9.081], [10.598, 0.177, 6.405], [1.306, 9.486, 5.121], [9.701, 1.634, 8.392], [7.334, 3.25, 1.713], [0.46, 3.645, 1.466], [8.064, 0.772, 2.849], [9.278, 4.096, 4.325], [3.523, 9.869, 7.0], [5.895, 6.996, 1.603], [11.145, 2.458, 10.554], [10.192, 5.524, 9.671], [4.616, 1.59, 10.966], [8.575, 1.807, 10.974], [2.68, 9.707, 9.659], [3.446, 7.618, 8.107], [0.449, 4.194, 5.93], [0.745, 0.174, 9.728], [11.187, 1.849, 3.75], [0.815, 4.204, 8.68], [4.123, 8.59, 2.625], [2.86, 3.611, 6.691], [2.268, 4.544, 10.794], [2.327, 3.45, 3.588]], "Ta": [[2.167, 8.464, 6.388], [4.451, 9.153, 8.611], [0.372, 4.304, 10.691], [1.327, 2.376, 2.467], [8.927, 0.173, 7.29], [10.211, 0.833, 10.059], [6.392, 5.133, 1.735], [2.691, 10.006, 2.302]], "Te": [[6.075, 1.138, 9.59], [4.605, 6.971, 3.851], [10.069, 3.154, 5.749], [3.439, 1.259, 4.793], [5.209, 4.977, 6.92], [10.235, 9.568, 1.687], [9.106, 2.702, 1.306], [8.044, 8.532, 9.927], [1.597, 2.673, 7.768], [10.436, 5.872, 7.816], [0.861, 9.086, 9.588], [6.299, 1.032, 2.219]]}}, "structure_relaxed_by_dft": {"cubic_cell_side_angstrom": 11.249, "positions_angstrom": {"Hf": [[2.014, 5.006, 5.024], [1.32, 6.749, 2.065], [5.228, 9.928, 5.645], [0.294, 0.025, 4.64], [7.91, 10.108, 3.652], [5.442, 8.812, 0.946], [7.777, 7.83, 6.361], [9.433, 6.365, 0.502], [9.728, 5.968, 3.687], [3.171, 6.636, 10.112], [2.807, 0.365, 10.761], [4.038, 3.515, 10.465], [6.468, 1.771, 5.819]], "O": [[4.037, 5.528, 5.437], [1.292, 7.197, 9.494], [6.973, 9.584, 11.058], [8.33, 5.72, 2.155], [4.676, 0.781, 6.209], [8.515, 9.656, 6.757], [9.697, 8.382, 10.921], [3.939, 8.233, 5.247], [4.776, 8.155, 10.293], [0.853, 9.098, 7.666], [1.487, 8.65, 2.655], [8.482, 9.047, 1.996], [4.065, 10.367, 0.865], [5.99, 3.663, 6.065], [1.856, 0.907, 5.783], [9.119, 7.166, 5.065], [10.054, 10.317, 3.51], [0.487, 5.642, 3.675], [2.412, 1.851, 0.886], [4.417, 5.224, 9.548], [1.657, 10.502, 0.852], [6.842, 11.114, 5.101], [9.314, 4.332, 7.185], [0.254, 6.057, 0.428], [2.789, 7.102, 0.729], [10.404, 7.225, 2.188], [2.729, 2.19, 9.275], [7.702, 6.852, 10.757], [6.94, 0.752, 7.715], [9.53, 4.305, 0.342], [2.903, 6.242, 3.394], [8.429, 1.846, 6.059], [5.752, 4.899, 3.429], [8.909, 6.992, 7.892], [5.785, 1.872, 3.801], [5.075, 4.198, 0.775], [3.944, 10.693, 4.125], [6.393, 6.364, 6.441], [4.658, 11.046, 9.234], [10.001, 11.141, 0.599], [6.733, 8.699, 4.729], [1.649, 6.782, 5.985], [5.485, 2.777, 8.979], [6.237, 10.354, 2.43], [1.982, 0.433, 3.142], [5.951, 9.01, 7.444], [9.16, 10.643, 9.178], [10.378, 0.141, 6.167], [1.327, 9.548, 5.066], [9.877, 1.583, 8.354], [7.361, 3.207, 1.668], [0.552, 3.766, 1.452], [8.077, 0.809, 2.733], [9.282, 4.099, 4.394], [3.535, 9.89, 6.997], [5.85, 6.926, 1.578], [11.166, 2.491, 10.624], [10.185, 5.497, 9.673], [4.63, 1.533, 10.992], [8.63, 1.838, 10.962], [2.661, 9.664, 9.692], [3.435, 7.596, 8.101], [0.388, 4.3, 5.966], [0.799, 0.212, 9.789], [11.183, 1.758, 3.513], [0.8, 4.184, 8.697], [4.17, 8.585, 2.634], [2.821, 3.647, 6.741], [2.273, 4.629, 10.772], [2.311, 3.428, 3.645]], "Ta": [[2.179, 8.517, 6.337], [4.428, 9.148, 8.605], [0.364, 4.35, 10.695], [1.37, 2.418, 2.409], [8.863, 0.187, 7.353], [10.267, 0.847, 10.087], [6.389, 5.081, 1.801], [2.74, 10.005, 2.335]], "Te": [[6.055, 1.118, 9.63], [4.592, 6.992, 3.865], [10.062, 3.132, 5.802], [3.411, 1.218, 4.774], [5.133, 5.065, 6.934], [10.274, 9.55, 1.608], [9.149, 2.689, 1.303], [8.049, 8.541, 9.913], [1.598, 2.671, 7.807], [10.398, 5.82, 7.814], [0.857, 9.046, 9.544], [6.298, 1.102, 2.17]]}}, "run_times": ["melt and quench on the learned potential PET-MAD-S 1.6 (with VASP's single points, to correct its pressure), 6 runs (96 to 103 atoms): 6,931 to 12,001 s each on 4 vCPUs (AMD EPYC).", "r²SCAN+rVV10 relaxation in VASP, 6 runs (96 to 103 atoms): 435 to 1,520 s each on 16 vCPUs (AMD EPYC).", "r²SCAN response to a field in VASP, 4 runs (96 to 103 atoms): 995 to 2,765 s each on 16 vCPUs (AMD EPYC, Intel Xeon).", "r²SCAN+rVV10 force constants in VASP, 4 runs (96 to 103 atoms): 605 to 895 s each on 16 vCPUs (AMD EPYC, Intel Xeon).", "r²SCAN+rVV10 elastic constants in VASP, 6 runs (96 to 103 atoms): 1,066 to 1,827 s each on 16 vCPUs (AMD EPYC).", "HSE06 levels in VASP, 4 runs (96 to 103 atoms): 241 to 293 s each on 16 vCPUs (AMD EPYC, Intel Xeon).", "r²SCAN optical spectrum in VASP, 4 runs (96 to 103 atoms): 460 to 1,073 s each on 16 vCPUs (AMD EPYC, Intel Xeon)."]}